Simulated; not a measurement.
{"formula": "BaGd2O4", "space_group": "Pnma", "property": "dielectric response", "method": {"name": "PBEsol perturbation theory, at 0 K, in its magnetic order", "program": "dft", "known_error": "In our tests of PBEsol on magnetic insulators, nearly all with a U, the electronic permittivity was typically 17% above the measured one (17 crystals, whose mean errors ran from 5 to 40%), and the static one typically 15% off, mostly too high, and at worst by about 43% (19, many measured at room temperature)."}, "notes": ["The indices and the reflectance, at normal incidence, hold well below the gap and above the vibrations, and the polarisability is by Clausius and Mossotti's relation. A single permittivity is a mean over directions, and the single index and the reflectance follow from the mean electronic permittivity. The principal indices are listed lowest first, and the birefringence is their spread.", "Tensors have x along a and y in the plane of a and b, and a Born tensor is that of the atom at its site's listed position, with a row for each direction of the field. An element's sites are numbered in the structure's order.", "The listed frequencies are harmonic, at Γ and transverse, with each degenerate set given once. Stability away from Γ wasn't calculated.", "The remaining notes are on the crystal's structure and ground state.", "The gap in r²SCAN is typically 20 to 30% too narrow, by our tests.", "r²SCAN can choose the wrong magnetic order, or give one to a crystal that really has none."], "structure": {"cell": {"a": 10.5, "b": 3.514, "c": 12.259}, "sites": [["Ba", "4c", 0.2475, 0.25, 0.1483], ["Gd", "4c", 0.076, 0.25, 0.3887], ["Gd", "4c", 0.0773, 0.25, 0.8897], ["O", "4c", 0.071, 0.25, 0.575], ["O", "4c", 0.2897, 0.25, 0.8361], ["O", "4c", 0.3816, 0.25, 0.5187], ["O", "4c", 0.4826, 0.25, 0.2829]], "relaxed_in": "r²SCAN", "starting_structure": "a calculated one from the Materials Project"}, "values": {"static_permittivity": 22.0, "electronic_permittivity": 4.73, "ionic_permittivity": 17.3, "refractive_index": 2.17, "principal_refractive_indices": [2.151, 2.172, 2.202], "birefringence": 0.051, "reflectance_below_the_gap": 0.137, "electronic_polarisability_Å3_per_formula_unit": 14.6, "static_permittivity_tensor": [[21.7, 0, 0], [0, 23.6, 0], [0, 0, 20.8]], "electronic_permittivity_tensor": [[4.63, 0, 0], [0, 4.85, 0], [0, 0, 4.72]], "born_charges_e": [{"site": "Ba", "mean": 2.74, "tensor": [[2.96, 0, 0.1], [0, 2.6, 0], [0.07, 0, 2.67]]}, {"site": "Gd1", "mean": 3.97, "tensor": [[3.58, 0, -0.19], [0, 4.17, 0], [-0.14, 0, 4.16]]}, {"site": "Gd2", "mean": 3.91, "tensor": [[3.67, 0, -0.27], [0, 4.36, 0], [-0.16, 0, 3.68]]}, {"site": "O1", "mean": -2.65, "tensor": [[-2.52, 0, -0.07], [0, -2.84, 0], [0.06, 0, -2.6]]}, {"site": "O2", "mean": -2.68, "tensor": [[-3.09, 0, -0.08], [0, -2.82, 0], [-0.09, 0, -2.11]]}, {"site": "O3", "mean": -2.62, "tensor": [[-2.46, 0, 0.09], [0, -2.8, 0], [0.07, 0, -2.61]]}, {"site": "O4", "mean": -2.67, "tensor": [[-2.13, 0, 0.4], [0, -2.68, 0], [0.55, 0, -3.19]]}], "infrared_active_frequencies_cm-1": [63, 65, 69, 73, 83, 93, 117, 120, 135, 137, 161, 166, 188, 206, 228, 230, 243, 258, 258, 259, 305, 314, 329, 354, 364, 388, 429, 433, 504, 508, 543, 546], "permittivity_that_each_adds": [0.06, 0.01, 0.35, 0.06, 0.02, 0.0, 0.23, 0.66, 0.49, 1.25, 0.03, 0.03, 0.01, 0.6, 6.06, 0.22, 3.63, 2.69, 0.0, 0.02, 0.0, 0.0, 0.0, 0.47, 0.12, 0.24, 0.01, 0.02, 0.0, 0.0, 0.0, 0.01], "other_optical_frequencies_cm-1": [48, 57, 63, 64, 65, 72, 74, 80, 86, 87, 91, 97, 98, 106, 123, 146, 152, 158, 159, 176, 178, 188, 213, 241, 248, 252, 260, 268, 279, 284, 288, 293, 308, 311, 331, 339, 340, 341, 365, 365, 365, 374, 389, 392, 445, 446, 514, 552, 553], "highest_polar_longitudinal_frequency_cm-1": 558}, "ground_state": {"method": "r²SCAN", "program": "dft", "energy_above_hull_meV_per_atom": 0, "magnetic_order": "antiferromagnetic"}, "notes_on_the_results": {"notes": ["Perturbation theory here doesn't take r²SCAN with spin, so the crystal was relaxed again in PBEsol. These results are for that crystal, and the structure that is given is the one from which it began. The new cell is 2.7% smaller, and its gap on the k-mesh is 3.02 eV.", "Of the 17.3 that the ions add to the mean permittivity, 6.06 comes from the vibration at 228 cm⁻¹ (kinetic energy 88% O and 11% Gd), 3.63 from that at 243 cm⁻¹ (80% O and 20% Gd) and 2.69 from that at 258 cm⁻¹ (89% O and 11% Gd). The lowest vibration that adds 0.1 or more is at 69 cm⁻¹ (80% Gd and 17% O), and adds 0.35. The polar vibrations' mean frequency, weighted by what each adds and taken over inverse squares, is 187 cm⁻¹.", "The lowest optical vibration's kinetic energy is 57% Gd and 37% Ba, and the highest one's 98% O.", "The structure's symmetry forbids piezoelectricity.", "The remaining notes are on the crystal's structure and ground state.", "An estimate puts this formula's other structure higher. It rests on a stored DFT result in the DFT code's r²SCAN."]}, "run_times": {"this_property": ["PBEsol single point (28 atoms, 24 k-points, spin-polarised): 61 s on 4 vCPUs (Intel Xeon).", "PBEsol single point (28 atoms, 108 k-points, spin-polarised): 1.9 min on 16 vCPUs (Intel Xeon).", "PBEsol relaxation (28 atoms, 24 k-points, spin-polarised, 6 steps): 2.8 min on 16 vCPUs (Intel Xeon).", "PBEsol single point with band energies, 3 runs (28 atoms, 108 k-points, spin-polarised): from 1.7 min (bands at 8 k-points) to 2.7 min (bands at 52 k-points) on 16 vCPUs, summing to 6.5 min.", "PBEsol DFPT Γ-point phonons, permittivity and Born charges with their ground state (28 atoms, 24 k-points, 128-point k-mesh for the field's response in a reduced basis, spin-polarised): 98 min on 16 vCPUs (Intel Xeon).", "Together these used 29 vCPU-hours."]}}